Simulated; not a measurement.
{"formula": "ErPdP", "space_group": "Pnma", "property": "surface energy and work function", "of": {"face": "(0 0 1)", "termination": "Pd, with P at 0.47 Å beneath it as cut"}, "method": {"name": "r²SCAN on a slab", "program": "our DFT code", "known_error": "In our r²SCAN tests, work functions were 0.2 eV too low on average and up to 0.7 (37 faces of 16 crystals), and five elements' mean surface energies within 21% of measurement; compounds' are untested."}, "notes": ["The surface stress is rough: in our test on one face of a metal, it went from 0.8 to 1.9 N/m with the mesh and the thickness.", "The slab is bare and stoichiometric. A learned potential (PET-OMat) chose its cut and starting positions, from which r²SCAN relaxed it. A reconstruction may have been missed, and no other thickness was tried.", "The remaining notes are on the crystal's structure and ground state.", "Er is calculated as trivalent, with its 4f electrons held in the core, so their moment and levels are left out. Its PAW file is pslibrary's, regenerated with an added f projector that was set by agreement with VASP."], "caution": "The crystal's structure or ground state is in some doubt; see the notes after the results.", "structure": {"cell": {"a": 6.867, "b": 3.965, "c": 7.685}, "sites": [["Er", "4c", 0.032, 0.25, 0.1887], ["Pd", "4c", 0.1484, 0.25, 0.5616], ["P", "4c", 0.2475, 0.25, 0.8773]], "relaxed_in": "r²SCAN", "starting_structure": "a calculated one from the Materials Project", "slab": {"atoms": 24, "thickness_A": 15.4, "surface_cell": {"a": 3.97, "b": 6.87, "gamma": 90.0}}}, "values": {"surface_energy_J_per_m2": 1.45, "work_function_eV": 3.77, "tensile_surface_stress_averaged_over_directions_N_per_m": 1.1, "outer_atoms_move_out_from_slab_middle_A": {"Pd": -0.27}}, "ground_state": {"method": "r²SCAN", "program": "our DFT code", "energy_above_hull_meV_per_atom": 0, "magnetic_order_without_4f_moments": "none"}, "notes_on_the_results": {"notes": ["The cut breaks 14.7 Er–Pd (2.98 to 3.26 Å), 14.7 Pd–P (2.54 Å), 7.3 Er–Er (3.54 Å), 7.3 Er–P (2.81 Å) and 7.3 Pd–Pd (3.00 Å) bonds per nm², for the two new faces together.", "The remaining notes are on the crystal's structure and ground state.", "Learned potentials relaxed some other structures of this formula and put them higher, and DFT didn't calculate them, so one may still be lower.", "The ground state's bands, in r²SCAN, touch or overlap only slightly, and that functional can close a real gap."]}, "run_times": {"this_property": ["The learned potential PET-OMat, first guess at the structure, which DFT may not use (12 atoms): 9 s on 4 vCPUs (AMD EPYC).", "The learned potential PET-OMat, screening and relaxations of candidate slabs, 3 runs (at most 128 atoms): from 35 s (1 face) to 3.7 min (13 faces) on 16 vCPUs, summing to 5.3 min.", "Our DFT code, r²SCAN relaxation in a fixed cell, 3 runs (cell with vacuum, 5 steps): from 18 s (24 atoms, 60 k-points) to 1.7 min (48 atoms, 20 k-points) on 16 vCPUs, summing to 2.4 min.", "Our DFT code, r²SCAN single point, 6 runs: from 24 s (12 atoms, 1,008 k-points) to 1.7 min (48 atoms, 48 k-points, cell with vacuum) on 16 vCPUs, summing to 5.4 min.", "Our DFT code, r²SCAN single point with band energies (48 atoms, 48 k-points, bands at 14 k-points, cell with vacuum): 76 s on 16 vCPUs (Intel Xeon).", "Together these used 3.8 vCPU-hours.", "These runs were for 3 cuts of its faces together."]}}